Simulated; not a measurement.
{"formula": "Nb6RuAl", "space_group": "Pm-3", "property": "relaxed structure and formation energy", "method": {"name": "r²SCAN", "program": "dft", "known_error": "On alloys and other crystals with few anions or none in our tests, it missed measured formation enthalpies by 0.05 eV per atom and volumes by 1.5% on average. Its competing phases and elements may have used any of our builds. Put on one zero, their energies agreed within 0.13 meV per atom in nine of ten, but about one magnetic run in fifty ended in another state."}, "notes": ["A learned potential took the relaxation's first steps, and DFT finished it. No distortion of lower symmetry was looked for, except any that an order of spins or orbitals brings, so the crystal may be unstable against one.", "The hull is built from a list of measured and predicted phases of these elements, in the same method. Most of those were relaxed by a learned potential and then loosely by DFT, which in a few left the potential's cell as it was.", "In our tests the cohesive energies of 22 transition metals missed by 0.4 eV per atom on average, and a compound carries its elements' errors in proportion.", "The states at the Fermi level are averaged over about 0.1 eV.", "The formation energy is relative to bcc Nb, hcp Ru and fcc Al.", "Our list of phases has no other structure of this formula, so none was compared."], "structure": {"cell": {"a": 5.157}, "sites": [["Nb", "6f", 0.2456, 0, 0.5], ["Ru", "1a", 0, 0, 0], ["Al", "1b", 0.5, 0.5, 0.5]], "relaxed_in": "r²SCAN", "before_relaxation": {"source": "a calculated one from the Alexandria database", "space_group": "Pm-3", "cell": {"a": 5.185}, "sites": [["Nb", "6f", 0.2467, 0, 0.5], ["Ru", "1a", 0, 0, 0], ["Al", "1b", 0.5, 0.5, 0.5]]}}, "values": {"formation_energy_eV_per_atom": -0.269, "energy_above_hull_meV_per_atom": 0, "cohesive_energy_eV_per_atom": 6.33, "band_gap_eV": 0.0, "states_at_fermi_level_per_eV_per_atom": 0.71, "unenhanced_sommerfeld_coefficient_mJ_per_K2_per_mol_of_atoms": 1.66, "density_g_per_cm3": 8.3, "volume_Å3_per_atom": 17.15, "magnetic_order": "none", "dimensions_of_bonding": 3, "is_polar": false, "nearest_neighbours_Å": {"Nb–Nb": 2.53, "Nb–Ru": 2.87, "Nb–Al": 2.89}, "neighbours": {"Nb": "10 Nb (1 at 2.53, 1 at 2.62 and 8 at 3.16 Å), 2 Ru at 2.87 Å and 2 Al at 2.89 Å", "Ru": "12 Nb at 2.87 Å [icosahedron]", "Al": "12 Nb at 2.89 Å [icosahedron]"}, "lowest_mixture_of_other_formulas": [{"formula": "Nb8Ru", "space_group": "I4/mmm", "share_of_atoms": 0.596, "formation_energy_eV_per_atom": -0.13, "structure_is_from": "OQMD"}, {"formula": "Nb2Al", "space_group": "P4_2/mnm", "share_of_atoms": 0.287, "formation_energy_eV_per_atom": -0.349, "structure_is_from": "the Materials Project"}, {"formula": "Ru2NbAl", "space_group": "Fm-3m", "share_of_atoms": 0.118, "formation_energy_eV_per_atom": -0.749, "structure_is_from": "the Materials Project"}], "energy_above_that_mixture_meV_per_atom": -3}, "notes_on_the_results": {"notes": ["The relaxed crystal is itself among the listed phases, one from Alexandria.", "No lower state came from starting with parallel or opposed spins."]}, "run_times": {"relaxation_and_ground_state": ["The learned potential PET-MAD, first guess at the structure, which DFT may not use (8 atoms): 15 s on 4 vCPUs (Intel Xeon).", "r²SCAN single point, 9 runs (8 atoms): from 4 s (256 k-points, light settings) to 15 s (250 k-points, spin-polarised, light settings) on 4 vCPUs (AMD EPYC), summing to 77 s.", "r²SCAN single point, 3 runs (16 atoms, spin-polarised, light settings): from 9 s (5×5×5 k-mesh) to 16 s (128 k-points) on 16 vCPUs (AMD EPYC), summing to 34 s.", "r²SCAN relaxation (8 atoms, 250 k-points, 4 steps): 10 s on 4 vCPUs (AMD EPYC).", "r²SCAN single point with band energies (8 atoms, 432 k-points, bands at 100 k-points): 9 s on 4 vCPUs (AMD EPYC).", "Together these used 16 vCPU-minutes."]}}